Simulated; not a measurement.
{"formula": "SrMnHfN3", "space_group": "P2_1/m", "property": "relaxed structure and formation energy", "method": {"name": "r²SCAN", "program": "dft", "known_error": "On compounds other than oxides and halides in our tests, it missed measured formation enthalpies by 0.06 eV per atom and volumes by 1.6% on average. Its competing phases and elements may have used any of our builds. Put on one zero, their energies agreed within 0.13 meV per atom in nine of ten, but about one magnetic run in fifty ended in another state."}, "notes": ["A learned potential took the relaxation's first steps, and DFT finished it. No distortion of lower symmetry was looked for, except any that an order of spins or orbitals brings, so the crystal may be unstable against one.", "The values with spin–orbit coupling rest on a further run, with no atom moved and the spins started along c. All the others leave it out.", "The hull is built from a list of measured and predicted phases of these elements, in the same method. Most of those were relaxed by a learned potential and then loosely by DFT, which in a few left the potential's cell as it was.", "In our tests the cohesive energies of 22 transition metals missed by 0.4 eV per atom on average, and a compound carries its elements' errors in proportion.", "A label such as N1 counts that element's sites, in the structure's order.", "Our list of phases has no other structure of this formula, so none was compared.", "r²SCAN can choose the wrong magnetic order, or give one to a crystal that really has none."], "caution": "Some of these results are doubtful; see the notes after them.", "values": {"formation_energy_eV_per_atom": -1.179, "energy_above_hull_meV_per_atom": 100, "cohesive_energy_eV_per_atom": 5.47, "band_gap_eV": 0.2, "gap_is_direct": false, "least_direct_gap_eV": 0.47, "density_g_per_cm3": 6.59, "volume_Å3_per_atom": 15.24, "magnetic_order": "antiferromagnetic", "kind_of_order_is_decided_in_this_method": true, "net_moment_μB_per_formula_unit": 0.0, "formation_energy_with_spin_orbit_eV_per_atom": -1.177, "band_gap_with_spin_orbit_eV": 0.2, "dimensions_of_bonding": 3, "is_polar": false, "nearest_neighbours_Å": {"Mn–N": 1.87, "Hf–N": 2.1, "Sr–N": 2.59}, "neighbours": {"Sr": "8 N (5 at 2.59 to 2.76 and 3 at 3.40 to 3.48 Å) and 2 Mn at 3.24 Å [1 more N at 4.09 Å]", "Mn": "4 N (2 at 1.87, 1 at 1.90 and 1 at 1.94 Å), 2 Mn at 2.48 Å and 2 Hf at 2.91 Å", "Hf": "6 N at 2.10 to 2.34 Å, 2 Mn at 2.91 Å, 4 Hf (2 at 3.17 and 2 at 3.44 Å) and 1 Sr at 3.42 Å [HfN₆ octahedron, uneven bonds, angles 78 to 101°]", "N1": "1 Mn at 1.90 Å, 2 Hf at 2.28 Å and 3 Sr (1 at 2.59 and 2 at 2.76 Å)", "N2": "3 Hf (1 at 2.10 and 2 at 2.25 Å) and 2 Sr at 2.63 Å", "N3": "3 Mn (2 at 1.87 and 1 at 1.94 Å), 1 Hf at 2.34 Å and 3 Sr (2 at 3.40 and 1 at 3.48 Å)"}, "shortest_distances_of_other_pairs_Å": {"Sr–Sr": 3.44}, "lowest_mixture_of_other_formulas": [{"formula": "SrHf4N6", "space_group": "Cmcm", "share_of_atoms": 0.407, "formation_energy_eV_per_atom": -1.823, "structure_is_from": "Alexandria"}, {"formula": "Sr2MnN3", "space_group": "P-1", "share_of_atoms": 0.333, "formation_energy_eV_per_atom": -0.923, "structure_is_by_analogy": true}, {"formula": "Mn3N2", "space_group": "I4/mmm", "share_of_atoms": 0.185, "formation_energy_eV_per_atom": -0.585, "structure_is_from": "the Materials Project"}, {"formula": "SrHfN2", "space_group": "P4/nmm", "share_of_atoms": 0.074, "formation_energy_eV_per_atom": -1.616, "structure_is_from": "the Materials Project"}], "energy_above_that_mixture_meV_per_atom": 100}, "structure": {"cell": {"a": 7.016, "b": 3.436, "c": 7.839, "beta": 104.54}, "sites": [["Sr", "2e", 0.1871, 0.25, 0.1952], ["Mn", "2e", 0.0852, 0.25, 0.6059], ["Hf", "2e", 0.6551, 0.25, 0.1387], ["N", "2e", 0.1303, 0.25, 0.8553], ["N", "2e", 0.5534, 0.25, 0.8633], ["N", "2e", 0.8314, 0.25, 0.435]], "relaxed_in": "r²SCAN", "before_relaxation": {"source": "a calculated one from the Alexandria database", "space_group": "P2_1/m", "cell": {"a": 7.178, "b": 3.331, "c": 7.682, "beta": 104.84}, "sites": [["Sr", "2e", 0.1913, 0.25, 0.2019], ["Mn", "2e", 0.0803, 0.25, 0.6024], ["Hf", "2e", 0.652, 0.25, 0.144], ["N", "2e", 0.1321, 0.25, 0.852], ["N", "2e", 0.5531, 0.25, 0.8597], ["N", "2e", 0.825, 0.25, 0.4543]]}}, "notes_on_the_results": {"notes": ["Through its 8 N, Sr shares faces with 2 Sr, 3 Mn and 1 Hf, edges with 4 Sr and 3 Hf, and corners with 3 Mn and 6 Hf. Through its 4 N, Mn shares faces with 3 Sr, edges with 2 Mn and 2 Hf, and corners with 3 Sr, 2 Mn (Mn–N–Mn 134°) and 1 Hf. Through its 6 N, Hf shares a face with 1 Sr, edges with 3 Sr, 2 Mn and 4 Hf, and corners with 6 Sr and 1 Mn.", "The formation energy is relative to fcc Sr (ferromagnetic in r²SCAN, unlike the real metal; the moments lower that metal by about 8 meV per Sr atom), antiferromagnetic δ-Mn (lower in r²SCAN than its usual form), hcp Hf and N₂ molecules.", "The band gap is indirect, from Γ to the zone-boundary point k = (0, 0.5, 0). The least direct gap lies at Γ. Here k is in the reciprocal axes of the conventional cell.", "Calculated moments can open a gap as narrow as this crystal's in one that is really a metal, as r²SCAN's do in TaSe₂, though a real gap may also be wider."]}, "run_times": {"relaxation_and_ground_state": ["The learned potential PET-OMat, first guess at the structure, which DFT may not use (12 atoms): 10 s on 4 vCPUs (AMD EPYC).", "r²SCAN single point, 4 runs (12 atoms): from 13 s (48 k-points, spin-polarised) to 17 s (240 k-points, light settings) on 4 vCPUs (AMD EPYC), summing to 60 s.", "r²SCAN single point, 36 runs (spin-polarised): from 10 s (12 atoms, 240 k-points, light settings) to 37 s (24 atoms, 135 k-points, light settings) on 16 vCPUs, summing to 12 min.", "r²SCAN relaxation, 8 runs (spin-polarised): from 31 s (12 atoms, 210 k-points, 7 steps) to 1.9 min (24 atoms, 120 k-points, 7 steps) on 16 vCPUs (AMD EPYC), summing to 6.8 min.", "r²SCAN single point with band energies, 2 runs (12 atoms, 224 k-points, spin-polarised): 34 s (bands at 29 k-points) and 44 s (bands at 211 k-points) on 16 vCPUs (AMD EPYC).", "r²SCAN single point with band energies (12 atoms, 72 k-points, bands at 13 k-points, spin-polarised): 31 s on 4 vCPUs (AMD EPYC).", "r²SCAN+SOC single point with band energies (12 atoms, 72 k-points, bands at 13 k-points): 26 s on 16 vCPUs (AMD EPYC).", "Together these used 5.5 vCPU-hours."]}}